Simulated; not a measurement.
{"formula": "Li6Ir2Ga", "space_group": "R-3m", "property": "electric field gradients and quadrupole couplings", "method": {"name": "r²SCAN", "program": "dft", "known_error": "These runs use's own PAW data, which differ from the ground state's."}, "notes": ["The gradients are for atoms at rest. Vzz is the tensor's principal value of largest size. A coupling is the size of eQVzz/h, for the isotope's tabulated quadrupole moment Q (Stone, IAEA, INDC(NDS)-0833, 2021).", "Spin–orbit coupling is left out, which can move the gradients at and beside Ir. In our tests it moved some heavy elements' by next to nothing, and Bi's in Bi₂Se₃ by over half."], "caution": "Some of these results are doubtful; see the notes after them.", "structure": {"cell": {"a": 7.518, "c": 7.425}, "sites": [["Li", "18f", 0.3279, 0, 0], ["Ir", "6c", 0, 0, 0.1703], ["Ga", "3b", 0, 0, 0.5]], "relaxed_in": "r²SCAN", "starting_structure": "a calculated one from the Alexandria database"}, "values": {"sites": {"Li": {"Vzz_1e21_V_per_m2": 0.18, "asymmetry": 0.1, "isotope": "7Li", "quadrupole_coupling_size_MHz": 0.177, "highest_NQR_line_MHz": 0.088}, "Ir": {"Vzz_1e21_V_per_m2": -7.16, "asymmetry": 0.0, "Vzz_axis": "along c (along its bonds to Ga and Ir)", "isotope": "191Ir", "quadrupole_coupling_size_MHz": 141, "highest_NQR_line_MHz": 70.7}, "Ga": {"Vzz_1e21_V_per_m2": -15.2, "asymmetry": 0.0, "isotope": "69Ga", "quadrupole_coupling_size_MHz": 62.7, "highest_NQR_line_MHz": 31.3}}}, "ground_state": {"method": "r²SCAN", "program": "dft", "energy_above_hull_meV_per_atom": 41, "magnetic_order": "none"}, "notes_on_the_results": {"notes": ["At Ir, a coarser mesh of k-points changes the gradient by 12%.", "By Löwdin's projections in the DFT code, Ir's d orbitals hold 8.46 electrons, and dxy + dx²−y² − (dxz + dyz)/2 − dz² is +0.46, with z along the axis of Vzz. These counts move charge from anions to cations, so they compare only between sites with like neighbours, and to about 0.03 electron. A positive imbalance makes Vzz more positive, but uneven p orbitals, which aren't counted, often outweigh it.", "The gradient at Ir is less sure than the known error says.", "At Li and Ga, a coarser mesh of k-points may change the gradient by up to a quarter, or by 0.04 × 10²¹ V/m² where it is small."]}, "run_times": {"this_property": ["r²SCAN single point with electric field gradients (9 atoms, 3,993 k-points): 46 s on 4 vCPUs (Intel Xeon).", "r²SCAN single point with electric field gradients on a coarser k-mesh as a check (9 atoms, 2,000 k-points): 14 s on 4 vCPUs (Intel Xeon).", "r²SCAN single point (9 atoms, 10×10×10 k-mesh): 17 s on 4 vCPUs (Intel Xeon).", "Together these used 5.1 vCPU-minutes."]}}